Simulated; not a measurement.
{"formula": "K2CeAg2Se4", "space_group": "C2/m", "property": "band gap under pressure", "method": {"name": "r²SCAN+rVV10, from cells of slightly less and more volume with the shape and atoms relaxed, at 0 K", "program": "dft", "known_error": "In our tests of r²SCAN on nine mostly stiff crystals without moments, the gap's dE/d ln V was on average 1.0 eV from the measured one and its dE/dP 7 meV per GPa, though a soft crystal's error per GPa can be many times that."}, "notes": ["The remaining notes are on the crystal's structure and ground state.", "r²SCAN leaves the 4f electron of trivalent Ce at the Fermi level, which can make an insulator a metal. A partly filled 4f shell has several states in r²SCAN, and a calculation can end in one that is up to 0.1 eV per atom above the lowest.", "r²SCAN+rVV10 puts Cu's and Ag's filled d levels too high, so such a compound's gap is typically 0.6 to 1.1 eV too narrow, and can close."], "caution": "Some of these results are doubtful; see the notes after them.", "structure": {"cell": {"a": 15.303, "b": 4.236, "c": 7.865, "beta": 110.47}, "sites": [["K", "4i", 0.1346, 0, 0.5714], ["Ag", "4i", 0.318, 0, 0.0139], ["Ce", "2a", 0, 0, 0], ["Se", "4i", 0.1968, 0, 0.2046], ["Se", "4i", 0.4901, 0, 0.2447]], "relaxed_in": "r²SCAN+rVV10", "starting_structure": "a calculated one from the Alexandria database"}, "values": {"gap_slope_with_pressure_meV_per_GPa": 15.1, "gap_slope_with_log_volume_eV": -0.53, "least_direct_gap_slope_with_log_volume_eV": -0.56, "hydrostatic_bulk_modulus_GPa": 35.2}, "ground_state": {"method": "r²SCAN+rVV10", "program": "dft", "energy_above_hull_meV_per_atom": 0, "band_gap_eV": 0.39, "magnetic_order": "none"}, "notes_on_the_results": {"notes": ["With 1% less and more volume (steps of 0.01 in ln V), and the shape and atoms relaxed, the pressure changes by +0.36 and −0.34 GPa, which is a bulk modulus of 35.2 GPa. Each 1% of volume changes a by 0.29%, b by 0.27% and c by 0.42%, and the angles too.", "The r²SCAN+rVV10 gap changes by +5 meV when squeezed and by −6 meV when stretched, so dE/d ln V is −0.53 eV and dE/dP is 15.1 meV per GPa.", "The least direct gap changes by +5 meV when squeezed and by −6 meV when stretched, so its dE/d ln V is −0.56 eV and its dE/dP is 15.9 meV per GPa.", "A slope of under 1 eV in the volume is within the method's error, so even its sign is unsure.", "The remaining notes are on the crystal's structure and ground state.", "Its Ce comes out tetravalent, with no moment, which is doubtful in a compound without N, O, F or Cl: in our tests Ce was trivalent in all 30 such compounds that had a gap and a measured structure, though most of their formulas ask for that. So the real crystal, if it exists, may have moments on Ce, and then a narrower gap or none, whatever the method's usual error."]}, "run_times": {"this_property": ["r²SCAN+rVV10 relaxation in a fixed cell, 9 runs (9 atoms, 200 k-points): from 6 s (1 step) to 29 s (3 steps) on 16 vCPUs, summing to 1.8 min.", "r²SCAN+rVV10 single point with band energies, 3 runs (9 atoms, 108 k-points, bands at 45 k-points): 4 to 6 s each on 16 vCPUs (AMD EPYC), summing to 14 s.", "Together these used 33 vCPU-minutes."]}}